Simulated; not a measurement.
{"step": "CCN* → C2* + N*", "face": "CoSi(100)", "about": "Part of a survey of atoms and small clusters of C, B, Si and P, some with N or O, which a precursor or co-reactant might leave in the thermal atomic layer deposition of CoSi on itself. The slab was cut from the crystal at rev-vdW-DF2's lattice (a = 4.419 Å), and is 7.5 Å thick, with its lowest 50% of atoms held and Co and Si outermost. In rev-vdW-DF2 it had the lowest surface energy, by only 1 to 3%, of 29 endings of 6 low-index faces that aren't polar, each in its smallest cell, at chemical potentials midway between those of the film's equilibria with its two neighbouring solids. In rev-vdW-DF2's tests of this slab with Cl, CO and an adatom, a finer k-mesh than the energies' moved an energy of adsorption by up to 0.008 eV (0.5%), a wider cell (where the site was the same) by 0.005 eV (0.3%), and more held layers by 0.01 eV (0.7%), where the percentages are of those energies' mean size. The clean slab has no moment in rev-vdW-DF2, but r²SCAN+rVV10 has a magnetic state that is 20 meV an atom lower, which isn't used.", "method": "Plane-wave PAW DFT in our DFT code. rev-vdW-DF2 made the structures and vibrations, from starts that learned potentials proposed, and r²SCAN+rVV10, optB88-vdW and RPBE are single points on those structures. optB88-vdW is close kin to rev-vdW-DF2, so their agreement shows little, and RPBE has no dispersion, so it binds large fragments too weakly. A star marks what is adsorbed. Each fragment is alone in its cell on a clean face, where a film that grows is crowded and rough. Energies are electronic, with no zero-point energy unless they say so. The slab is Co48Si48, with its lowest 48 atoms held, in a cell of 1.17 nm² by 22.5 Å, with a dipole correction. Its k-mesh is 2×2 shifted for structures and 3×3 for energies, which are extrapolated from a Gaussian smearing of 0.2 eV. Each energy had a search for lower electronic states. rev-vdW-DF2's also tested for a magnet, and the other methods have spin only where it found one. Wavenumbers are with the slab held still, so by the reduced mass the stretch of a bond to one of its atoms is too low, by up to about half where that atom is much the lighter. Reactants and products are each at their lowest found, and apart, from runs that aren't among those timed here. Atoms count as bonded within 1.22 times the sum of their covalent radii plus 0.1 Å, and hollows of different stacking aren't told apart.", "search": "The learned potential PET-MAD began 18 scans and 40 guesses with the bonds half made, and refined the lowest, which it also tried at 24 other places. Another learned potential climbed from 32 copies of the lowest tops. DFT tried 1 of the lowest paths, and a lower one may exist. Moves between sites and conformers are taken to be faster than the step. One calculator jumped between all these structures, which is the likely cause of any warning on its trajectory's energy.", "known_errors": ["Against 15 barriers of small molecules on Ru, Rh, Ir and NiAl, derived from measurements (three are those of functionals that match molecular beams, one of them RPBE), the mean absolute error was 0.41 eV (46% of the mean size) in rev-vdW-DF2, 0.50 (55%) in r²SCAN+rVV10, 0.35 (39%) in optB88-vdW and 0.16 (18%) in RPBE. On average rev-vdW-DF2 put the 7 from the gas 0.56 eV (77%) too low, the 5 splittings on the surface 0.29 eV (31%) too low and the 3 recombinations 0.28 eV (22%) too high. In rev-vdW-DF2, 29 differences between them of over 0.2 eV (0.87 on average) were 58% off, and 86% had the right sign. So rev-vdW-DF2 missed our pass mark (0.2 eV and 25%, with differences under 50% off and 85% right in sign). RPBE met it. Trends between faces are barely tested. No measured case had a halogen, a precursor or a large ligand, or was on Mo or a silicide.", "No measured case had B, Si, P, a bare cluster or a C–C scission, and the error in an energy of formation grows with each atom.", "A random 162 steps were searched again on PET-MAD alone, about three times as hard and from another seed. In rev-vdW-DF2 its top was over 0.1 eV lower (about 14% of a typical barrier) in 24, and that much higher in 11. Only 10 of the lower ones were converged saddles that lead to the products, and those were at most 0.5 eV lower.", "As a test of the program alone, VASP made r²SCAN+rVV10 single points on the same structures for 1099 steps of smaller fragments without spin. Its barriers differed from our DFT code's by a mean 0.004 eV (0.6% of their mean size), and by at most 0.03."], "outcome": "The top is a saddle that was converged on DFT's forces, with a negative curvature along its mode. DFT relaxations from its two sides gave the structures before and after it. Those could stop at 0.05 eV/Å, so either may be a shelf and no true minimum.", "top_above_the_reactants_eV": {"rev-vdW-DF2": 1.36, "r²SCAN+rVV10": 1.39, "optB88-vdW": 1.47, "RPBE": 1.64, "range": "0.28 eV, 19% of their mean size (0.11 eV without RPBE)"}, "reaction_energy_eV": {"rev-vdW-DF2": 0.49, "r²SCAN+rVV10": 0.32, "optB88-vdW": 0.54, "RPBE": 0.63, "range": "0.31 eV, 63% of their mean size (0.22 eV without RPBE)", "signs": "agree"}, "rates": {"about": "By transition-state theory, at kT/h over the highest in free energy of the top and the two sides, with no tunnelling, diffusion or count of equivalent paths. Where two fragments meet, a constant is per site, and is to be multiplied by both coverages. The adsorbate's atoms vibrate harmonically on a rigid slab, with imaginary modes and those under 50 cm⁻¹ raised to that, which understates the entropy of what is loosely bound.", "°C": [200, 300, 400], "forward": {"rev-vdW-DF2_zero_point_change_to_the_top_eV": -0.06, "rev-vdW-DF2_prefactor_over_the_top_at_300_°C_per_s": "2.1e+12", "log10_rate_constant_per_s": {"rev-vdW-DF2": [-1.5, 0.9, 2.6], "r²SCAN+rVV10": [-1.8, 0.7, 2.4], "optB88-vdW": [-2.7, -0.1, 1.8], "RPBE": [-4.5, -1.6, 0.5], "range": [3.0, 2.5, 2.1], "range_without_RPBE": [1.2, 1.0, 0.8]}}, "backward": {"rev-vdW-DF2_zero_point_change_to_the_top_eV": -0.03, "rev-vdW-DF2_prefactor_over_the_top_at_300_°C_per_s": "5.4e+12", "log10_rate_constant_per_s": {"rev-vdW-DF2": [3.7, 5.3, 6.4], "r²SCAN+rVV10": [1.6, 3.6, 4.9], "optB88-vdW": [3.1, 4.8, 6.0], "RPBE": [2.1, 4.0, 5.3], "range": [2.1, 1.7, 1.5], "range_without_RPBE": [2.1, 1.7, 1.5]}}}, "in_rev-vdW-DF2": {"apart": {"CCN*": "C to 2 Co and 2 Si; C to 1 Co; N to 1 Co", "C2*": "C to 2 Co and 1 Si (×2)", "N*": "N to 1 Co and 2 Si"}, "along_the_path": {"before": {"eV_against_the_top_on_the_structures_mesh": -0.57, "parting_C2–N3_Å": 1.43, "bonded": "C to 2 Co and 2 Si; C to 2 Co and 1 Si; N to 2 Co and 1 Si"}, "top": {"eV_against_the_top_on_the_structures_mesh": 0.0, "parting_C2–N3_Å": 2.0, "bonded": "C to 2 Co and 2 Si; C to 2 Co and 1 Si; N to 2 Co and 1 Si"}, "after": {"eV_against_the_top_on_the_structures_mesh": -0.44, "parting_C2–N3_Å": 2.77, "bonded": "C to 2 Co and 2 Si; C to 2 Co and 1 Si; N to 2 Co and 1 Si"}}, "at_the_top": {"bonds_to_the_slab_Å": {"C1–Si(s)": [1.83, 2.03], "C1–Co(s)": [2.18, 2.2], "C2–Co(s)": [1.89, 2.06], "C2–Si(s)": [2.28], "N3–Si(s)": [1.74], "N3–Co(s)": [1.85, 2.07]}, "own_bonds_Å": {"C1–C2": 1.39}, "bader_charge_e": -2.9, "bader_charges_e": {"C1": -1.33, "C2": -0.26, "N3": -1.31}, "work_function_eV": {"clean": 4.79, "with_it": 5.01}, "d_band_centre_of_the_bonded_atoms_when_clean_eV": -1.12, "largest_move_of_a_slab_atom_Å": 0.4, "wavenumbers_cm-1": "381i 251 387 416 451 506 568 681 1223", "structure_Å": "C1 0.00 0.00 0.66; C2 -0.85 -1.08 0.89; N3 -2.78 -0.54 0.85; Co(s) -1.60 -0.21 -0.82; Si(s) 0.65 -1.22 -0.82; Si(s) 0.00 1.77 0.19; Co(s) 2.04 0.37 0.01; Co(s) -0.90 -2.71 -0.07; Si(s) -3.10 -2.03 0.02; Co(s) -3.99 0.57 0.00"}}, "notes_on_the_results": {"doubts": ["N* has a moment, but r²SCAN+rVV10 would make the whole slab a magnet. So that method ran without spin, and its energy includes rev-vdW-DF2's change with spin, of -0.01 eV."]}, "run_times": ["a search for a fragment's poses with the learned potential PET-MAD (99 atoms): 893 s on 16 vCPUs (Intel Xeon).", "a search for a step's saddles with the learned potential PET-MAD (99 atoms): 890 s on 16 vCPUs (Intel Xeon).", "rev-vdW-DF2 search for a saddle and its ends in our DFT code, with the learned potential PET-MAD choosing the steps (99 atoms): 917 s on 16 vCPUs (Intel Xeon).", "rev-vdW-DF2 relaxation of a slab in our DFT code (96 atoms): 26 s on 16 vCPUs (AMD EPYC).", "rev-vdW-DF2 single point on a slab in our DFT code, with a search for lower electronic states, 3 runs (96 to 99 atoms): 20 to 1,016 s each on 16 vCPUs (AMD EPYC).", "r²SCAN+rVV10 single point on a slab in our DFT code, with a search for lower electronic states, 2 runs (96 to 99 atoms): 140 to 149 s each on 16 vCPUs (AMD EPYC).", "optB88-vdW single point on a slab in our DFT code, with a search for lower electronic states, 2 runs (96 to 99 atoms): 38 to 56 s each on 16 vCPUs (AMD EPYC).", "RPBE single point on a slab in our DFT code, with a search for lower electronic states, 2 runs (96 to 99 atoms): 33 to 66 s each on 16 vCPUs (AMD EPYC, Intel Xeon).", "searches for saddles and their ends with a learned potential, and not DFT (99 atoms): 23 s on one shared H100.", "rev-vdW-DF2 force constants of an adsorbate by finite differences in our DFT code (99 atoms): 1,192 s on 16 vCPUs (Intel Xeon)."]}